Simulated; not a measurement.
{"material": "amorphous SiO₂/largely crystalline HfO₂ with an oxide layer of 50% Nb and 50% Sn", "family": "dipole layers between amorphous silica and largely crystalline hafnia", "design": {"dopant": "Sn", "codopant": "Nb", "share": 50}, "added_cations_1e14_per_cm2": {"Nb": 3.63, "Sn": 3.63}, "method": "Learned potentials made this structure. NEP89 quenched the two films, and PET-MAD relaxed them, and then, with every mass set to 25 u, melted the middle of the stack at 5000 K, held it at 3200 K for 4.5 ps, cooled it to 1400 K in 9 ps and then to 100 K, and relaxed it. r²SCAN at 500 eV (PAW, Γ point, dipole correction) then relaxed it for up to 12 steps, towards 0.12 eV/Å. Atoms tagged 0 stayed where the potentials put them, and those tagged 2 moved as one body. The undoped stacks' and crystalline oxides' values were calculated beforehand in the DFT code, with the same PAW files. A threshold shift is the vacuum step of a blank, which is the same stack with a layer of HfO₂, less this stack's.", "check_against_measurements": "This method missed its check: for six elements, differences between mean shifts were 0.32 V off, where 0.25 was allowed and predicting no change gives 0.44. That supports a large change's direction, and not its size. The other quantities are unchecked. No measured shift was compared for Nb. No measured shift was compared for Sn.", "limits": "There is no silicon channel, gate metal or fixed charge, and the layer was put at the interface by hand. The potentials have no explicit long-range electrostatics. PET-MAD's energies favour large dipoles more than r²SCAN's do, so it probably exaggerates differences between layers. The slab's free faces can set its gap. The melt's height is fixed by an assumed volume for each oxide, which the added thickness mostly repeats.", "note": "This is one small glass. Its step scatters from glass to glass by 0.6 to 1.2 V, depending on the layer, so only the mean of many is a prediction. A state's shares are as the DFT code divides it among the atoms, and another division would give other shares.", "zero_of_the_shifts": "The blank only adds HfO₂ to HfO₂, which should shift nothing, yet its vacuum step lies 0.26 ± 0.05 V from that of the stack with no layer, for an unknown cause. So the zero of these shifts is unsure by about that much, and those from the blank were mostly more negative than the measured ones. This layer's mean shift is negative from the blank and positive from the stack with no layer, so the calculation doesn't show which way it moves a threshold.", "threshold_shift_of_all_cells_V": {"mean": -0.095, "standard_error": 0.073, "cells": 119, "mean_from_the_stack_with_no_layer": 0.182}, "r2SCAN": {"vacuum_step_hafnia_less_silica_eV": -1.527, "slab_gap_eV": 3.214, "highest_filled_state_shares": {"O": 0.94, "Si": 0.0, "Hf": 0.06, "Sn": 0.0, "Nb": 0.0}, "lowest_empty_state_shares": {"O": 0.38, "Si": 0.01, "Hf": 0.04, "Sn": 0.12, "Nb": 0.46}, "threshold_shift_V": 0.576, "largest_force_left_eV_per_angstrom": 0.099, "dopants": {"Nb": {"effective_coordination_number": 4.72, "oxygen_bond_angstrom": 1.947, "share_of_its_oxygens_on_Si": 0.32, "share_of_its_oxygens_on_Hf": 0.37}, "Sn": {"effective_coordination_number": 5.26, "oxygen_bond_angstrom": 2.041, "share_of_its_oxygens_on_Si": 0.14, "share_of_its_oxygens_on_Hf": 0.67}}, "Si_O_Si_bridges": 43, "oxygens_on_one_Si": 10, "O_O_bonds": 0}, "structure_from_the_learned_potentials": {"cell_angstrom": [10.5, 10.5, 30.0], "elements": "O O O O Si O O Si O O O Si O O Si O O Si O O O O O O O O O O Si O Si O Si O O Si O Si O O O O Si O Si O O Si O O Si Si Si O O Si O O O O O Si Si O Si Si O Si Si Si O O O O O O O O O O Hf Hf Hf Hf Hf O Hf O O Hf Hf O O O O O O O O Hf O O O Hf Hf O Hf O O Hf Hf O Hf O O Hf O O O O O O Hf O O Hf Hf Hf O O Hf Hf Hf O Hf O O O O O O O O O O O O Sn O O O O O O Nb O O O O Nb O Sn O Nb O O Nb Sn Sn O", "tags": "01000010101100001000110010110110011101110110101010101000111111100011011021212121222121112212122222112212122111122221211112211211211122221111122111111111111111111111111111", "positions_angstrom": [[1.927, 1.31, 7.887], [0.396, 6.25, 15.327], [3.949, 4.829, 6.116], [0.362, 1.265, 5.766], [1.901, 1.433, 6.254], [4.692, 8.739, 5.631], [9.309, 4.339, 14.167], [2.369, 4.428, 6.245], [9.275, 8.01, 17.078], [0.579, 6.617, 7.689], [0.824, 2.69, 12.436], [5.68, 4.861, 12.243], [9.398, 4.539, 7.467], [5.057, 4.369, 8.316], [8.849, 8.543, 6.311], [2.846, 0.21, 5.739], [1.902, 8.893, 11.748], [0.757, 1.27, 9.003], [10.086, 7.746, 5.59], [2.122, 8.178, 6.11], [10.034, 9.85, 12.043], [0.564, 2.323, 15.494], [7.41, 8.107, 5.678], [7.438, 3.297, 8.692], [5.224, 2.284, 9.67], [5.612, 6.641, 6.925], [5.052, 7.914, 9.807], [3.319, 6.866, 11.5], [5.364, 5.053, 6.885], [9.459, 4.313, 11.475], [4.604, 1.275, 10.725], [6.166, 9.104, 7.75], [8.04, 3.655, 7.215], [3.198, 1.905, 11.28], [0.437, 5.268, 9.761], [9.085, 8.263, 9.511], [9.86, 1.13, 8.198], [0.695, 9.521, 10.953], [7.44, 10.167, 12.68], [0.373, 2.624, 9.868], [2.357, 2.89, 5.692], [8.263, 9.537, 10.215], [7.853, 8.093, 16.25], [6.804, 4.389, 6.404], [10.111, 2.79, 11.305], [1.598, 4.3, 7.701], [5.082, 8.928, 12.26], [5.981, 8.136, 6.442], [8.951, 1.588, 11.407], [1.528, 5.65, 5.491], [5.802, 10.233, 12.918], [9.491, 1.085, 6.611], [6.021, 3.625, 9.407], [8.904, 10.156, 6.16], [3.611, 9.394, 7.937], [0.962, 7.053, 6.172], [1.968, 4.517, 13.995], [0.153, 8.563, 9.769], [8.9, 6.829, 10.361], [1.239, 0.286, 10.151], [6.297, 4.296, 10.851], [8.599, 10.464, 11.584], [4.785, 7.592, 11.388], [8.875, 8.168, 7.885], [4.966, 9.235, 8.828], [0.256, 5.11, 8.205], [5.747, 6.455, 12.029], [10.039, 5.782, 10.976], [3.306, 9.262, 6.338], [1.993, 7.371, 12.294], [4.744, 10.414, 9.89], [8.444, 2.309, 6.391], [2.6, 6.491, 24.447], [2.777, 2.497, 19.935], [2.596, 1.242, 24.45], [6.148, 10.449, 20.825], [6.098, 8.931, 24.506], [5.819, 1.098, 16.832], [4.345, 1.281, 22.496], [4.282, 10.142, 18.965], [9.599, 5.12, 22.976], [4.348, 2.534, 24.08], [0.849, 7.783, 24.078], [1.13, 1.069, 16.97], [7.847, 7.784, 24.077], [8.089, 2.339, 18.245], [0.99, 6.442, 20.444], [9.702, 0.061, 20.579], [7.847, 1.284, 22.495], [0.848, 2.533, 24.078], [0.93, 1.351, 20.328], [2.599, 8.932, 24.509], [5.904, 7.71, 20.569], [0.85, 4.005, 22.689], [0.844, 1.283, 22.494], [2.599, 3.683, 24.507], [9.597, 6.488, 24.448], [7.846, 6.534, 22.493], [6.51, 4.726, 16.619], [2.659, 8.814, 18.496], [6.096, 6.49, 24.448], [9.598, 3.679, 24.501], [0.343, 7.813, 19.05], [2.601, 10.37, 22.981], [9.56, 9.463, 18.791], [6.098, 1.241, 24.45], [6.098, 5.12, 22.977], [5.26, 10.4, 14.421], [9.514, 2.667, 20.394], [7.757, 6.435, 20.393], [4.334, 1.193, 20.367], [7.848, 9.257, 22.69], [6.098, 10.37, 22.98], [9.599, 8.928, 24.501], [6.099, 3.682, 24.504], [7.679, 1.479, 20.198], [4.346, 6.531, 22.491], [9.629, 5.713, 20.956], [4.159, 5.074, 18.553], [3.042, 2.227, 17.079], [6.071, 5.282, 20.83], [4.348, 4.005, 22.69], [4.348, 7.782, 24.078], [2.518, 0.188, 20.948], [7.689, 9.663, 15.862], [7.849, 2.534, 24.078], [6.103, 9.061, 19.185], [0.104, 6.447, 17.311], [4.348, 9.255, 22.691], [2.626, 5.274, 20.863], [2.568, 3.774, 18.292], [4.348, 6.371, 20.328], [9.6, 10.37, 22.978], [0.852, 9.256, 22.691], [2.599, 5.12, 22.977], [7.848, 4.006, 22.689], [1.166, 10.358, 18.76], [9.662, 4.56, 16.735], [7.858, 2.535, 15.587], [8.154, 8.262, 19.652], [0.775, 5.096, 18.883], [9.599, 1.238, 24.45], [0.847, 6.531, 22.493], [1.989, 7.429, 17.103], [3.24, 1.903, 14.206], [7.832, 6.708, 15.296], [2.33, 7.566, 13.837], [5.269, 6.197, 17.199], [6.63, 7.78, 17.334], [8.374, 5.473, 18.759], [4.224, 4.16, 12.504], [4.479, 7.634, 18.467], [4.389, 6.31, 15.486], [6.581, 4.578, 13.612], [7.652, 4.74, 15.139], [2.652, 10.221, 16.496], [0.606, 6.52, 11.987], [5.451, 1.088, 12.082], [7.603, 10.479, 18.658], [2.733, 2.964, 12.83], [5.94, 2.362, 20.1], [4.147, 0.884, 15.771], [2.654, 7.751, 20.207], [0.394, 4.127, 15.094], [9.71, 0.352, 17.156], [0.715, 2.503, 18.409], [7.704, 1.089, 16.698], [9.462, 3.788, 18.686], [2.451, 6.349, 15.328], [1.887, 4.72, 16.594]]}, "structure_after_r2SCAN": {"cell_angstrom": [10.5, 10.5, 30.0], "elements": "O O O O Si O O Si O O O Si O O Si O O Si O O O O O O O O O O Si O Si O Si O O Si O Si O O O O Si O Si O O Si O O Si Si Si O O Si O O O O O Si Si O Si Si O Si Si Si O O O O O O O O O O Hf Hf Hf Hf Hf O Hf O O Hf Hf O O O O O O O O Hf O O O Hf Hf O Hf O O Hf Hf O Hf O O Hf O O O O O O Hf O O Hf Hf Hf O O Hf Hf Hf O Hf O O O O O O O O O O O O Sn O O O O O O Nb O O O O Nb O Sn O Nb O O Nb Sn Sn O", "tags": "01000010101100001000110010110110011101110110101010101000111111100011011021212121222121112212122222112212122111122221211112211211211122221111122111111111111111111111111111", "positions_angstrom": [[1.927, 1.31, 7.887], [0.165, 5.673, 15.091], [3.949, 4.829, 6.116], [0.362, 1.265, 5.766], [1.901, 1.433, 6.254], [4.692, 8.739, 5.631], [9.098, 3.675, 13.917], [2.369, 4.428, 6.245], [9.089, 7.426, 16.838], [0.579, 6.617, 7.689], [0.672, 2.554, 12.502], [5.569, 4.746, 12.174], [9.398, 4.539, 7.467], [5.057, 4.369, 8.316], [8.849, 8.543, 6.311], [2.846, 0.21, 5.739], [1.765, 8.886, 11.904], [0.757, 1.27, 9.003], [10.086, 7.746, 5.59], [2.122, 8.178, 6.11], [9.942, 9.885, 12.022], [0.458, 1.784, 15.243], [7.41, 8.107, 5.678], [7.438, 3.297, 8.692], [5.196, 2.294, 9.686], [5.612, 6.641, 6.925], [5.017, 7.874, 9.767], [3.157, 6.888, 11.358], [5.364, 5.053, 6.885], [9.404, 4.269, 11.418], [4.548, 1.251, 10.68], [6.166, 9.104, 7.75], [8.04, 3.655, 7.215], [3.058, 1.752, 11.11], [0.418, 5.25, 9.758], [9.049, 8.214, 9.505], [9.86, 1.13, 8.198], [0.627, 9.49, 10.985], [7.337, 10.137, 12.558], [0.389, 2.588, 9.916], [2.357, 2.89, 5.692], [8.224, 9.502, 10.156], [7.674, 7.492, 16.004], [6.804, 4.389, 6.404], [10.027, 2.739, 11.299], [1.598, 4.3, 7.701], [4.975, 8.858, 12.182], [5.981, 8.136, 6.442], [8.839, 1.574, 11.314], [1.528, 5.65, 5.491], [5.716, 10.155, 12.817], [9.491, 1.085, 6.611], [6.014, 3.612, 9.385], [8.904, 10.156, 6.16], [3.611, 9.394, 7.937], [0.962, 7.053, 6.172], [1.896, 4.242, 13.807], [0.108, 8.46, 9.854], [8.808, 6.761, 10.298], [1.178, 0.189, 10.092], [6.293, 4.32, 10.798], [8.517, 10.454, 11.502], [4.666, 7.519, 11.326], [8.875, 8.168, 7.885], [4.966, 9.235, 8.828], [0.256, 5.11, 8.205], [5.532, 6.352, 12.065], [9.959, 5.742, 10.936], [3.306, 9.262, 6.338], [1.879, 7.307, 12.278], [4.816, 10.402, 9.881], [8.444, 2.309, 6.391], [2.421, 5.752, 24.142], [2.573, 1.802, 19.669], [2.417, 0.503, 24.144], [5.966, 9.75, 20.533], [5.919, 8.192, 24.2], [5.62, 0.48, 16.809], [4.166, 0.542, 22.19], [4.104, 9.474, 18.687], [9.42, 4.381, 22.67], [4.169, 1.796, 23.774], [0.67, 7.044, 23.772], [0.905, 0.449, 16.672], [7.668, 7.045, 23.772], [7.899, 1.695, 17.993], [0.796, 5.752, 20.166], [9.519, -0.624, 20.315], [7.668, 0.545, 22.189], [0.669, 1.794, 23.773], [0.751, 0.668, 20.044], [2.42, 8.193, 24.204], [5.734, 7.008, 20.281], [0.671, 3.266, 22.384], [0.665, 0.544, 22.188], [2.419, 2.944, 24.202], [9.418, 5.749, 24.142], [7.666, 5.794, 22.187], [6.353, 4.124, 16.434], [2.467, 8.188, 18.34], [5.917, 5.751, 24.142], [9.419, 2.94, 24.195], [0.108, 7.144, 18.855], [2.421, 9.631, 22.675], [9.371, 8.808, 18.513], [5.919, 0.502, 24.144], [5.919, 4.381, 22.671], [5.257, 10.242, 14.345], [9.335, 1.988, 20.118], [7.588, 5.755, 20.094], [4.155, 0.524, 20.071], [7.669, 8.518, 22.384], [5.919, 9.631, 22.674], [9.42, 8.189, 24.195], [5.92, 2.943, 24.199], [7.507, 0.792, 19.933], [4.167, 5.792, 22.185], [9.438, 4.971, 20.664], [3.978, 4.43, 18.269], [2.873, 1.692, 16.894], [5.915, 4.58, 20.502], [4.169, 3.266, 22.385], [4.169, 7.043, 23.772], [2.336, -0.55, 20.626], [7.478, 9.037, 15.578], [7.669, 1.796, 23.773], [5.935, 8.384, 18.911], [-0.172, 5.784, 17.075], [4.169, 8.516, 22.385], [2.441, 4.548, 20.529], [2.339, 3.204, 18.088], [4.178, 5.676, 20.034], [9.421, 9.631, 22.672], [0.673, 8.517, 22.386], [2.419, 4.38, 22.672], [7.668, 3.267, 22.383], [0.957, 9.704, 18.461], [9.442, 3.897, 16.405], [7.594, 1.888, 15.329], [7.962, 7.598, 19.4], [0.567, 4.425, 18.615], [9.419, 0.499, 24.145], [0.668, 5.792, 22.188], [1.739, 6.862, 16.924], [3.234, 1.698, 14.077], [7.72, 6.108, 15.088], [2.239, 7.275, 13.824], [5.088, 5.571, 16.932], [6.451, 7.157, 17.075], [8.335, 4.909, 18.405], [4.126, 3.989, 12.326], [4.291, 6.977, 18.211], [4.17, 5.71, 15.261], [6.434, 4.26, 13.481], [7.544, 4.158, 14.981], [2.485, 9.726, 16.176], [0.477, 6.492, 11.97], [5.297, 1.055, 12.091], [7.446, 9.804, 18.389], [2.716, 2.757, 12.721], [5.77, 1.679, 19.868], [3.978, 0.483, 15.662], [2.475, 7.051, 19.973], [0.257, 3.556, 14.744], [9.511, -0.261, 16.873], [0.512, 1.862, 18.138], [7.474, 0.45, 16.438], [9.28, 3.113, 18.397], [2.228, 5.869, 15.157], [1.643, 4.142, 16.361]]}, "run_times": ["melt and quench of 2 cells with the learned potential PET-MAD, 64 runs (170 atoms): 2,131 to 8,545 s each on 4 vCPUs (AMD EPYC, Intel Xeon).", "r²SCAN relaxation, 128 runs (170 atoms): 104 to 881 s each on 16 vCPUs (AMD EPYC, Intel Xeon).", "HSE06 single point, 3 runs (170 atoms): 659 to 1,040 s each on 16 vCPUs (AMD EPYC, Intel Xeon)."]}